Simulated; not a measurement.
{"formula": "C10H13BrN2O4", "space_group": "P2_1", "property": "electric field gradients and quadrupole couplings", "method": {"name": "r²SCAN+rVV10", "program": "dft", "known_error": "In our tests on 74 crystals, 83 quadrupole couplings of various elements lay typically 10% from the measured ones, and within 25% four times in five, though small ones can be far off."}, "notes": ["The gradients are for atoms at rest. Vzz is the tensor's principal value of largest size. A coupling is the size of eQVzz/h, for the isotope's tabulated quadrupole moment Q (Stone, IAEA, INDC(NDS)-0833, 2021). A site's number counts its element's sites in the structure's order.", "Our tests had no ²H, and no ¹⁴N in a molecule. Where water or a CH₃, NH₃ or NH₄ group turns, a measured coupling is an average, and can be far smaller.", "The remaining notes are on the crystal's structure and ground state.", "In a crystal of molecules, the gap in r²SCAN+rVV10 was typically 35 to 45% narrower than by G₀W₀ in our tests."], "caution": "Some of these results are doubtful; see the notes after them.", "values": {"sites": {"C1": {"Vzz_1e21_V_per_m2": 3.36, "asymmetry": 0.3}, "C2": {"Vzz_1e21_V_per_m2": 3.37, "asymmetry": 0.24}, "C3": {"Vzz_1e21_V_per_m2": 3.28, "asymmetry": 0.45}, "C4": {"Vzz_1e21_V_per_m2": 2.82, "asymmetry": 0.04}, "C5": {"Vzz_1e21_V_per_m2": 3.33, "asymmetry": 0.91}, "C6": {"Vzz_1e21_V_per_m2": 1.29, "asymmetry": 0.93}, "C7": {"Vzz_1e21_V_per_m2": 2.86, "asymmetry": 0.03}, "C8": {"Vzz_1e21_V_per_m2": -2.99, "asymmetry": 0.78}, "C9": {"Vzz_1e21_V_per_m2": 3.39, "asymmetry": 0.27}, "C10": {"Vzz_1e21_V_per_m2": 5.47, "asymmetry": 0.08}, "H1": {"Vzz_1e21_V_per_m2": 2.89, "asymmetry": 0.04, "isotope": "2H", "quadrupole_coupling_size_MHz": 0.199, "highest_NQR_line_MHz": 0.152}, "H2": {"Vzz_1e21_V_per_m2": 2.78, "asymmetry": 0.05, "isotope": "2H", "quadrupole_coupling_size_MHz": 0.192, "highest_NQR_line_MHz": 0.146}, "H3": {"Vzz_1e21_V_per_m2": 2.77, "asymmetry": 0.05, "isotope": "2H", "quadrupole_coupling_size_MHz": 0.191, "highest_NQR_line_MHz": 0.146}, "H4": {"Vzz_1e21_V_per_m2": 2.61, "asymmetry": 0.04, "isotope": "2H", "quadrupole_coupling_size_MHz": 0.18, "highest_NQR_line_MHz": 0.137}, "H5": {"Vzz_1e21_V_per_m2": 2.72, "asymmetry": 0.11, "isotope": "2H", "quadrupole_coupling_size_MHz": 0.188, "highest_NQR_line_MHz": 0.146}, "H6": {"Vzz_1e21_V_per_m2": 2.66, "asymmetry": 0.02, "isotope": "2H", "quadrupole_coupling_size_MHz": 0.184, "highest_NQR_line_MHz": 0.139}, "H7": {"Vzz_1e21_V_per_m2": 2.81, "asymmetry": 0.07, "isotope": "2H", "quadrupole_coupling_size_MHz": 0.194, "highest_NQR_line_MHz": 0.149}, "H8": {"Vzz_1e21_V_per_m2": 2.77, "asymmetry": 0.07, "isotope": "2H", "quadrupole_coupling_size_MHz": 0.191, "highest_NQR_line_MHz": 0.147}, "H9": {"Vzz_1e21_V_per_m2": 2.58, "asymmetry": 0.06, "isotope": "2H", "quadrupole_coupling_size_MHz": 0.178, "highest_NQR_line_MHz": 0.136}, "H10": {"Vzz_1e21_V_per_m2": 2.64, "asymmetry": 0.03, "isotope": "2H", "quadrupole_coupling_size_MHz": 0.182, "highest_NQR_line_MHz": 0.138}, "H11": {"Vzz_1e21_V_per_m2": 2.64, "asymmetry": 0.11, "isotope": "2H", "quadrupole_coupling_size_MHz": 0.183, "highest_NQR_line_MHz": 0.142}, "H12": {"Vzz_1e21_V_per_m2": 2.79, "asymmetry": 0.04, "isotope": "2H", "quadrupole_coupling_size_MHz": 0.193, "highest_NQR_line_MHz": 0.146}, "H13": {"Vzz_1e21_V_per_m2": 2.77, "asymmetry": 0.11, "isotope": "2H", "quadrupole_coupling_size_MHz": 0.191, "highest_NQR_line_MHz": 0.149}, "O1": {"Vzz_1e21_V_per_m2": -14.4, "asymmetry": 0.01, "isotope": "17O", "quadrupole_coupling_size_MHz": 8.89, "highest_NQR_line_MHz": 2.67}, "O2": {"Vzz_1e21_V_per_m2": -22.2, "asymmetry": 0.68, "isotope": "17O", "quadrupole_coupling_size_MHz": 13.7, "highest_NQR_line_MHz": 3.83}, "O3": {"Vzz_1e21_V_per_m2": 15.1, "asymmetry": 0.36, "isotope": "17O", "quadrupole_coupling_size_MHz": 9.32, "highest_NQR_line_MHz": 2.73}, "O4": {"Vzz_1e21_V_per_m2": -22.2, "asymmetry": 0.67, "isotope": "17O", "quadrupole_coupling_size_MHz": 13.8, "highest_NQR_line_MHz": 3.84}, "N1": {"Vzz_1e21_V_per_m2": 2.45, "asymmetry": 0.11, "isotope": "14N", "quadrupole_coupling_size_MHz": 1.21, "highest_NQR_line_MHz": 0.94}, "N2": {"Vzz_1e21_V_per_m2": -2.54, "asymmetry": 0.06, "isotope": "14N", "quadrupole_coupling_size_MHz": 1.25, "highest_NQR_line_MHz": 0.957}, "Br": {"Vzz_1e21_V_per_m2": -4.14, "asymmetry": 0.58, "Vzz_axis": "at 78° to the line to its nearest atom, an H", "isotope": "79Br", "quadrupole_coupling_size_MHz": 30.9, "highest_NQR_line_MHz": 16.3}}}, "structure": {"cell": {"a": 4.772, "b": 8.355, "c": 15.14, "beta": 97.56}, "sites": [["C", "2a", 0.0147, 0, 0.2912], ["C", "2a", 0.0127, 0.5936, 0.5592], ["C", "2a", 0.0668, 0.5911, 0.8688], ["C", "2a", 0.1024, 0.1038, 0.3617], ["C", "2a", 0.0988, 0.7678, 0.8495], ["C", "2a", 0.1379, 0.0115, 0.2054], ["C", "2a", 0.1916, 0.3847, 0.6992], ["C", "2a", 0.2182, 0.4784, 0.5519], ["C", "2a", 0.3107, 0.3733, 0.6209], ["C", "2a", 0.3231, 0.9514, 0.7644], ["H", "2a", 0.052, 0.172, 0.4965], ["H", "2a", 0.1211, 0.5928, 0.0065], ["H", "2a", 0.1304, 0.9621, 0.0373], ["H", "2a", 0.1829, 0.8914, 0.1821], ["H", "2a", 0.1204, 0.994, 0.7311], ["H", "2a", 0.1961, 0.1576, 0.0358], ["H", "2a", 0.2643, 0.1924, 0.3547], ["H", "2a", 0.2601, 0.3046, 0.7543], ["H", "2a", 0.271, 0.5308, 0.8747], ["H", "2a", 0.3364, 0.0785, 0.2147], ["H", "2a", 0.3981, 0.0274, 0.821], ["H", "2a", 0.4713, 0.285, 0.6125], ["H", "2a", 0.4769, 0.9446, 0.7177], ["O", "2a", 0.0456, 0.3716, 0.1238], ["O", "2a", 0.2471, 0.5556, 0.407], ["O", "2a", 0.2918, 0.7889, 0.7951], ["O", "2a", 0.4744, 0.8668, 0.5363], ["N", "2a", 0.0418, 0.0735, 0.0446], ["N", "2a", 0.3385, 0.4664, 0.4687], ["Br", "2a", 0.4974, 0.7677, 0.0533]], "relaxed_in": "r²SCAN+rVV10", "starting_structure": "a measured one from the Crystallography Open Database"}, "ground_state": {"method": "r²SCAN+rVV10", "program": "dft", "energy_above_hull_meV_per_atom": 299, "magnetic_order": "none"}, "notes_on_the_results": {"notes": ["By Löwdin's projections, Br's p orbital along the axis of Vzz holds 1.93 electrons, and the two across it 1.88 each on average. These counts move charge from anions to cations, so they compare only between sites with like neighbours, and to about 0.03 electron. In our tests an imbalance of under 0.2 electron followed the gradient poorly.", "Where the asymmetry is near 1, Vzz's sign and axis say little.", "The remaining notes are on the crystal's structure and ground state.", "Its volume ends 7% smaller than in the measured structure from which it began. The calculation leaves out thermal and zero-point expansion."]}, "run_times": {"this_property": ["r²SCAN+rVV10 single point with electric field gradients (60 atoms, 72 k-points): 30 s on 16 vCPUs (AMD EPYC).", "r²SCAN+rVV10 single point (60 atoms, 72 k-points): 49 s on 16 vCPUs (AMD EPYC).", "Together these used 21 vCPU-minutes."]}}